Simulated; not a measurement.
{"material": "amorphous SiO₂/largely crystalline HfO₂ with an oxide layer of 75% Po and 25% Dy", "family": "dipole layers between amorphous silica and largely crystalline hafnia", "design": {"dopant": "Dy", "codopant": "Po", "share": 75}, "added_cations_1e14_per_cm2": {"Dy": 1.81, "Po": 5.44}, "method": "Learned potentials made this structure. NEP89 quenched the two films, and PET-MAD relaxed them, and then, with every mass set to 25 u, melted the middle of the stack at 5000 K, held it at 3200 K for 4.5 ps, cooled it to 1400 K in 9 ps and then to 100 K, and relaxed it. r²SCAN in our DFT code at 500 eV (PAW, Γ point, dipole correction) then relaxed it for up to 12 steps, towards 0.12 eV/Å. Atoms tagged 0 stayed where the potentials put them, and those tagged 2 moved as one body. The undoped stacks' and crystalline oxides' values were calculated beforehand in our DFT code, with the same PAW files. A threshold shift is the vacuum step of a blank, which is the same stack with a layer of HfO₂, less this stack's. The learned potential is poor for open 4f shells, so it melted Y in place of Dy, and only the DFT relaxation tells the two apart. There Dy is trivalent, with its 4f electrons held in the core, so their levels are left out of the gap.", "check_against_measurements": "This method missed its check: for six elements, differences between mean shifts were 0.32 V off, where 0.25 was allowed and predicting no change gives 0.44. That supports a large change's direction, and not its size. The other quantities are unchecked. Measured with Dy alone, in other stacks: about −0.25 V from a 1 nm cap, of which an unknown share reached the interface (Van Elshocht et al., Journal of Vacuum Science and Technology B 27, 209, 2009). No measured shift was compared for Po.", "limits": "There is no silicon channel, gate metal or fixed charge, and the layer was put at the interface by hand. The potentials have no explicit long-range electrostatics. PET-MAD's energies favour large dipoles more than r²SCAN's do, so it probably exaggerates differences between layers. The slab's free faces can set its gap. The melt's height is fixed by an assumed volume for each oxide, which the added thickness mostly repeats.", "note": "This is one small glass. Its step scatters from glass to glass by 0.6 to 1.2 V, depending on the layer, so only the mean of many is a prediction. A state's shares are as our DFT code divides it among the atoms, and another division would give other shares.", "caution": "Some of these results are doubtful; see the notes after them.", "zero_of_the_shifts": "The blank only adds HfO₂ to HfO₂, which should shift nothing, yet its vacuum step lies 0.26 ± 0.05 V from that of the stack with no layer, for an unknown cause. So the zero of these shifts is unsure by about that much, and those from the blank were mostly more negative than the measured ones.", "threshold_shift_of_all_cells_V": {"mean": -0.756, "standard_error": 0.068, "cells": 127, "mean_from_the_stack_with_no_layer": -0.495}, "r2SCAN": {"vacuum_step_hafnia_less_silica_eV": -0.774, "slab_gap_eV": 2.823, "highest_filled_state_shares": {"O": 0.87, "Si": 0.02, "Hf": 0.01, "Po": 0.09, "Dy": 0.0}, "lowest_empty_state_shares": {"O": 0.45, "Si": 0.01, "Hf": 0.01, "Po": 0.53, "Dy": 0.01}, "threshold_shift_V": 0.32, "largest_force_left_eV_per_angstrom": 0.27, "dopants": {"Dy": {"effective_coordination_number": 5.65, "oxygen_bond_angstrom": 2.245, "share_of_its_oxygens_on_Si": 0.08, "share_of_its_oxygens_on_Hf": 0.75}, "Po": {"effective_coordination_number": 3.49, "oxygen_bond_angstrom": 2.078, "share_of_its_oxygens_on_Si": 0.45, "share_of_its_oxygens_on_Hf": 0.4}}, "Si_O_Si_bridges": 42, "oxygens_on_one_Si": 12, "O_O_bonds": 0}, "structure_from_the_learned_potentials": {"cell_angstrom": [10.5, 10.5, 30.0], "elements": "O O Si Si Si O O O Si O O Si O O Si O Si O Si Si O O O O O Si O Si O O O O Si O Si Si O O Si O O O O Si O O O O O O Si O O Si O O O O O O Si O Si O Si Si O O O Si Si O O O O O O O Hf O O Hf O Hf O Hf Hf O Hf O Hf Hf O O Hf O O O Hf O O O O O O Hf O O Hf O O Hf O O Hf O Hf O Hf O Hf Hf Hf O Hf O Hf O O O Hf O O O O O O O O O Hf O O Hf O Po O Po O O Po O O Dy Po O O O O Dy O O O Po O O Po", "tags": "11100011100110011011101000011110000000100010011110101111001111101011100022111121112122111221121122212221122111211111211112212211121212112211111211111111111111111111111", "positions_angstrom": [[7.314, 4.555, 14.424], [9.76, 0.404, 10.952], [0.602, 6.547, 11.301], [5.177, 0.056, 7.028], [10.236, 8.836, 7.413], [8.065, 0.122, 8.727], [4.099, 1.714, 9.896], [2.947, 9.944, 10.355], [6.682, 3.211, 11.219], [1.141, 4.42, 7.807], [4.697, 5.555, 5.847], [2.576, 1.161, 13.458], [4.849, 3.635, 14.784], [2.021, 5.082, 5.442], [1.091, 3.98, 6.241], [1.004, 7.896, 12.118], [6.373, 3.234, 14.223], [6.965, 6.523, 6.99], [9.045, 9.954, 9.863], [4.73, 4.913, 9.579], [1.22, 6.318, 9.775], [5.476, 10.496, 8.59], [7.851, 6.818, 9.312], [4.266, 1.364, 6.628], [8.49, 2.088, 6.998], [3.159, 6.142, 5.973], [2.283, 10.496, 5.657], [5.512, 0.884, 9.94], [10.061, 2.771, 11.889], [1.53, 1.696, 10.56], [4.798, 6.449, 10.116], [9.384, 10.019, 6.617], [2.674, 8.983, 6.171], [4.204, 9.258, 6.748], [2.622, 1.268, 6.641], [8.585, 3.684, 6.654], [8.774, 4.814, 7.834], [2.877, 6.382, 7.56], [2.677, 0.95, 9.733], [6.706, 0.15, 6.421], [2.934, 7.616, 5.289], [1.292, 8.655, 7.002], [3.525, 0.005, 12.864], [8.154, 0.487, 7.148], [1.854, 2.555, 6.062], [8.231, 8.904, 10.8], [3.169, 4.55, 9.38], [10.088, 3.242, 14.513], [5.391, 4.019, 10.712], [9.471, 7.399, 7.221], [2.67, 1.945, 16.337], [7.084, 4.106, 6.063], [6.341, 2.674, 12.715], [0.336, 1.43, 11.603], [6.729, 1.905, 10.225], [4.436, 5.627, 12.631], [10.009, 3.853, 5.808], [5.543, 4.683, 8.21], [4.285, 8.155, 12.028], [9.424, 6.608, 11.304], [8.017, 7.288, 10.826], [4.531, 4.694, 17.501], [4.024, 9.675, 11.573], [2.164, 1.002, 8.2], [5.08, 6.772, 11.686], [2.068, 5.464, 8.623], [2.892, 2.688, 13.031], [5.456, 10.295, 11.137], [7.967, 4.15, 11.259], [8.352, 6.4, 7.853], [6.032, 5.204, 6.737], [10.206, 9.215, 8.994], [9.326, 3.29, 23.067], [1.821, 10.151, 22.448], [1.874, 1.767, 20.947], [9.669, 1.518, 20.944], [2.147, 3.416, 18.994], [9.087, 7.062, 14.235], [3.263, 8.551, 22.896], [7.586, 7.074, 19.288], [9.706, 10.381, 15.245], [8.676, 5.179, 19.305], [9.905, 8.635, 24.711], [5.805, 3.708, 21.656], [1.851, 1.556, 24.373], [3.032, 1.515, 22.71], [8.865, 8.653, 19.149], [4.954, 5.632, 21.875], [8.689, 1.536, 18.962], [4.08, 3.333, 22.862], [8.638, 1.372, 22.862], [0.655, 0.007, 20.703], [10.478, 8.622, 20.502], [6.762, 4.707, 23.607], [5.858, 10.414, 21.741], [7.834, 10.248, 18.294], [9.717, 6.985, 22.826], [7.164, 7.698, 24.638], [5.888, 6.571, 23.686], [2.124, 8.898, 17.267], [9.832, 10.126, 22.571], [1.456, 3.507, 22.573], [1.932, 8.603, 24.526], [6.845, 1.912, 21.992], [6.726, 6.974, 11.776], [0.578, 6.877, 24.286], [1.675, 6.767, 22.588], [10.31, 0.078, 18.826], [6.118, 7.524, 20.622], [2.276, 5.099, 20.854], [1.844, 4.982, 24.596], [0.003, 3.191, 16.372], [2.524, 10.407, 19.444], [2.745, 6.396, 15.748], [0.498, 9.996, 16.788], [2.738, 8.146, 20.946], [8.671, 5.195, 22.828], [7.561, 4.572, 20.934], [0.808, 3.528, 20.542], [0.978, 8.522, 15.109], [1.013, 6.844, 20.581], [2.975, 5.128, 22.887], [0.463, 3.339, 24.267], [4.671, 6.802, 19.453], [8.334, 8.494, 23.233], [9.847, 1.374, 24.555], [3.468, 8.579, 18.978], [10.138, 5.151, 21.108], [9.01, 1.931, 17.04], [7.331, 10.288, 23.231], [3.598, 5.152, 19.156], [9.868, 5.165, 24.608], [2.188, 3.425, 15.853], [5.348, 8.343, 22.449], [7.379, 6.86, 22.22], [2.167, 6.742, 18.81], [3.893, 6.718, 23.948], [4.259, 10.475, 23.134], [1.238, 1.456, 16.993], [7.586, 9.157, 20.944], [3.376, 1.781, 19.425], [4.472, 1.3, 21.038], [4.637, 3.609, 19.989], [0.639, 10.224, 24.161], [0.871, 5.224, 12.228], [3.207, 4.553, 13.99], [10.073, 6.63, 19.057], [7.329, 6.831, 15.479], [6.831, 2.321, 18.949], [10.252, 5.017, 16.873], [3.831, 8.089, 15.52], [5.358, 6.747, 14.935], [5.143, 9.302, 20.065], [0.806, 6.844, 16.974], [6.103, 3.409, 17.306], [7.462, 4.836, 17.729], [9.77, 3.407, 19.142], [9.74, 8.486, 17.301], [2.817, 0.941, 15.059], [7.723, 0.222, 16.059], [4.682, 8.372, 17.304], [7.102, 8.816, 15.28], [3.875, 1.762, 17.415], [9.42, 4.404, 12.893], [6.767, 1.988, 15.19], [1.042, 0.763, 12.95], [10.143, 8.789, 13.643]]}, "structure_after_r2SCAN": {"cell_angstrom": [10.5, 10.5, 30.0], "elements": "O O Si Si Si O O O Si O O Si O O Si O Si O Si Si O O O O O Si O Si O O O O Si O Si Si O O Si O O O O Si O O O O O O Si O O Si O O O O O O Si O Si O Si Si O O O Si Si O O O O O O O Hf O O Hf O Hf O Hf Hf O Hf O Hf Hf O O Hf O O O Hf O O O O O O Hf O O Hf O O Hf O O Hf O Hf O Hf O Hf Hf Hf O Hf O Hf O O O Hf O O O O O O O O O Hf O O Hf O Po O Po O O Po O O Dy Po O O O O Dy O O O Po O O Po", "tags": "11100011100110011011101000011110000000100010011110101111001111101011100022111121112122111221121122212221122111211111211112212211121212112211111211111111111111111111111", "positions_angstrom": [[7.461, 4.414, 14.332], [9.797, 0.434, 10.913], [0.63, 6.572, 11.286], [5.177, 0.056, 7.028], [10.236, 8.836, 7.413], [8.065, 0.122, 8.727], [4.115, 1.808, 9.821], [2.968, 10.071, 10.405], [6.717, 3.268, 11.144], [1.141, 4.42, 7.807], [4.697, 5.555, 5.847], [2.605, 1.22, 13.408], [4.906, 3.708, 14.605], [2.021, 5.082, 5.442], [1.091, 3.98, 6.241], [1.03, 7.961, 12.045], [6.404, 3.193, 14.102], [6.965, 6.523, 6.99], [9.06, 9.971, 9.852], [4.74, 4.964, 9.576], [1.219, 6.33, 9.754], [5.476, 10.496, 8.59], [7.871, 6.843, 9.307], [4.266, 1.364, 6.628], [8.49, 2.088, 6.998], [3.159, 6.142, 5.973], [2.283, 10.496, 5.657], [5.528, 0.978, 9.875], [10.014, 2.762, 11.936], [1.526, 1.827, 10.503], [4.831, 6.516, 10.068], [9.384, 10.019, 6.617], [2.674, 8.983, 6.171], [4.204, 9.258, 6.748], [2.622, 1.268, 6.641], [8.585, 3.684, 6.654], [8.774, 4.814, 7.834], [2.877, 6.382, 7.56], [2.689, 1.046, 9.722], [6.706, 0.15, 6.421], [2.934, 7.616, 5.289], [1.292, 8.655, 7.002], [3.608, 0.053, 12.915], [8.154, 0.487, 7.148], [1.854, 2.555, 6.062], [8.272, 8.928, 10.817], [3.177, 4.589, 9.41], [10.262, 3.38, 14.5], [5.399, 4.098, 10.735], [9.471, 7.399, 7.221], [2.786, 2.13, 16.267], [7.084, 4.106, 6.063], [6.386, 2.614, 12.599], [0.352, 1.49, 11.549], [6.744, 2.02, 10.071], [4.419, 5.772, 12.59], [10.009, 3.853, 5.808], [5.543, 4.683, 8.21], [4.378, 8.266, 11.976], [9.458, 6.624, 11.291], [8.06, 7.31, 10.816], [4.893, 4.881, 17.299], [4.091, 9.792, 11.571], [2.164, 1.002, 8.2], [5.126, 6.856, 11.634], [2.068, 5.464, 8.623], [2.909, 2.729, 12.955], [5.497, 10.456, 11.13], [7.993, 4.205, 11.241], [8.352, 6.4, 7.853], [6.032, 5.204, 6.737], [10.206, 9.215, 8.994], [9.616, 3.522, 22.875], [2.11, 10.383, 22.256], [2.176, 2.013, 20.749], [9.998, 1.806, 20.756], [2.41, 3.654, 18.785], [9.169, 7.198, 14.112], [3.552, 8.783, 22.705], [7.859, 7.3, 19.102], [9.942, 10.59, 15.123], [8.954, 5.431, 19.139], [10.194, 8.867, 24.52], [6.082, 3.917, 21.446], [2.14, 1.788, 24.181], [3.321, 1.747, 22.518], [9.133, 8.895, 19.021], [5.268, 5.874, 21.677], [8.918, 1.774, 18.85], [4.37, 3.565, 22.671], [8.927, 1.604, 22.67], [0.965, 0.234, 20.504], [10.782, 8.85, 20.322], [7.051, 4.939, 23.415], [6.151, 10.629, 21.556], [8.071, 10.5, 18.186], [10.007, 7.217, 22.634], [7.453, 7.93, 24.446], [6.178, 6.803, 23.494], [2.377, 9.123, 17.082], [10.121, 10.358, 22.38], [1.745, 3.739, 22.381], [2.221, 8.835, 24.335], [7.144, 2.136, 21.785], [6.769, 7.001, 11.757], [0.867, 7.109, 24.095], [1.964, 6.999, 22.396], [10.528, 0.302, 18.668], [6.367, 7.707, 20.442], [2.564, 5.326, 20.647], [2.133, 5.214, 24.404], [0.16, 3.454, 16.363], [2.798, 10.628, 19.27], [2.99, 6.518, 15.582], [0.749, 10.22, 16.638], [3.026, 8.371, 20.742], [8.96, 5.427, 22.636], [7.84, 4.796, 20.736], [1.083, 3.751, 20.351], [1.145, 8.627, 14.941], [1.312, 7.067, 20.396], [3.264, 5.36, 22.696], [0.752, 3.571, 24.075], [4.936, 6.99, 19.261], [8.623, 8.726, 23.041], [10.136, 1.606, 24.363], [3.75, 8.79, 18.78], [10.408, 5.365, 20.91], [9.085, 2.224, 16.917], [7.62, 10.52, 23.039], [3.853, 5.357, 18.898], [10.157, 5.397, 24.416], [2.343, 3.617, 15.777], [5.637, 8.575, 22.258], [7.668, 7.094, 22.025], [2.449, 6.962, 18.602], [4.182, 6.95, 23.756], [4.548, 10.707, 22.943], [1.38, 1.705, 17.005], [7.881, 9.386, 20.764], [3.659, 2.018, 19.256], [4.774, 1.527, 20.85], [4.865, 3.844, 19.809], [0.928, 10.456, 23.969], [0.92, 5.292, 12.25], [3.244, 4.609, 13.884], [10.371, 6.853, 18.88], [7.539, 7.059, 15.436], [7.063, 2.589, 18.871], [10.416, 5.33, 16.6], [4.07, 8.19, 15.309], [5.649, 6.966, 14.681], [5.428, 9.499, 19.858], [1.052, 7.089, 16.809], [6.448, 3.596, 17.149], [7.752, 5.045, 17.566], [10.082, 3.652, 18.862], [9.98, 8.724, 17.151], [2.747, 1.045, 15.031], [7.967, 0.422, 15.973], [4.929, 8.488, 17.076], [7.36, 9.003, 15.272], [4.067, 1.944, 17.24], [9.435, 4.434, 12.893], [6.723, 1.954, 15.1], [1.11, 0.769, 12.843], [10.276, 8.918, 13.537]]}, "notes_on_the_results": {"known_limit": "Where our DFT code holds a lanthanide's 4f shell in the core, it uses pslibrary's PAW files with an added f projector. That projector was set by agreement with VASP, so a repeat in VASP isn't wholly independent. "}, "run_times": ["melt and quench of 2 cells with the learned potential PET-MAD, 64 runs (167 atoms): 2,096 to 4,806 s each on 4 vCPUs (AMD EPYC, Intel Xeon).", "r²SCAN relaxation in our DFT code, 128 runs (167 atoms): 538 to 2,374 s each on 16 vCPUs (AMD EPYC, Intel Xeon).", "HSE06 single point in our DFT code, 4 runs (167 atoms): 766 to 1,958 s each on 16 vCPUs (AMD EPYC, Intel Xeon)."]}